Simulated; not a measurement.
{"fragment": "Al(C2H5)Cl2", "formula": "AlC2H5Cl2", "face": "Ni₂Al₃(10-11)", "about": "Part of a network of reactions for the thermal atomic layer deposition of Ni2Al3 on itself. The slab was cut from the crystal at rev-vdW-DF2's lattice (a = 4.023, c = 4.895 Å), and is 8.5 Å thick, with its lowest 56% of atoms held and Al outermost. In rev-vdW-DF2 it had the lowest surface energy of 27 endings of 9 low-index faces that aren't polar, each in its smallest cell, at chemical potentials midway between those of the film's equilibria with its two neighbouring solids. In rev-vdW-DF2's tests of this slab with Cl, CO and an adatom, a finer k-mesh than the energies' moved an energy of adsorption by up to 0.01 eV (0.9%), a wider cell (where the site was the same) by 0.01 eV (0.9%), and more held layers by 0.04 eV (2.9%), where the percentages are of those energies' mean size.", "method": "Plane-wave PAW DFT. rev-vdW-DF2 made the structures and vibrations, from starts that learned potentials proposed, and r²SCAN+rVV10, optB88-vdW and RPBE are single points on those structures. optB88-vdW is close kin to rev-vdW-DF2, so their agreement shows little, and RPBE has no dispersion, so it binds large fragments too weakly. A star marks what is adsorbed. Each fragment is alone in its cell on a clean face, where a film that grows is crowded and rough. Energies are electronic, with no zero-point energy unless they say so. The slab is Al60Ni30, with its lowest 50 atoms held, in a cell of 1.21 nm² by 27.5 Å, with a dipole correction. Its k-mesh is 2×2 shifted for structures and 3×3 for energies, which are extrapolated from a Gaussian smearing of 0.2 eV. Each energy had a search for lower electronic states. rev-vdW-DF2's also tested for a magnet, and the other methods have spin only where it found one. Free molecules and solids were relaxed in rev-vdW-DF2 too, in cells and meshes of their own, and each method has one cutoff for them and the slab. Atoms count as bonded within 1.22 times the sum of their covalent radii plus 0.1 Å, and hollows of different stacking aren't told apart. Wavenumbers are with the slab held still, so by the reduced mass the stretch of a bond to one of its atoms is too low, by up to about half where that atom is much the lighter.", "search": "The learned potential PET-MAD relaxed 112 starts, which were made by docking it at random sites. It then tried 96 changes to the lowest. Another learned potential relaxed 144 more starts. DFT relaxed 5 of the proposed structures.", "known_errors": ["Against 9 binding energies of H, O and small molecules on Ru, Rh and Ir, derived from measurements, the mean absolute error was 0.33 eV (29% of the mean size) in rev-vdW-DF2, 0.49 (43%) in r²SCAN+rVV10, 0.33 (29%) in optB88-vdW and 0.29 (25%) in RPBE. In rev-vdW-DF2, all of them were too strong. RPBE's error is mostly that of NH₃ and two alkanes, which it binds too weakly or not at all. In rev-vdW-DF2, 7 differences between them of over 0.2 eV (0.61 on average) were 25% off, and 100% had the right sign. So rev-vdW-DF2 missed our pass mark (0.2 eV and 25%, with differences under 50% off and 85% right in sign). Trends between faces are barely tested. No measured case had a halogen, a precursor or a large ligand, or was on Mo or a compound.", "In all 26 whole reactions that were checked against tabulated enthalpies (of metal halides, carbonyls and RuO₄), all four methods put the way from the gaseous precursor to the film too far uphill, by a mean 1.6 to 1.9 eV a molecule (47% to 57% of the mean size). Their spread doesn't show this error, and how it's shared among the steps is unknown.", "A random 75 early fragments were searched again, about three times as hard and from another seed. In rev-vdW-DF2 that found a state over 0.1 eV lower (3% of a mean formation energy) in 6 of them, by at most 0.8 eV. The larger ones among them had had about 50 to 65 starts on PET-MAD, where later ones have 112."], "first_starts_that_became_something_else_on_PET-MAD": {"Al(C2H5)Cl* + Cl*": 3, "AlCl* + C2H5* + Cl*": 1, "AlCl2* + C2H5*": 1}, "adsorption_energy_eV": {"reaction": "Al(C2H5)Cl2(g) → Al(C2H5)Cl2*", "rev-vdW-DF2": -2.41, "r²SCAN+rVV10": -2.51, "optB88-vdW": -2.51, "RPBE": -1.58, "range": "0.93 eV, 41% of their mean size (0.10 eV without RPBE)", "signs": "agree"}, "formation_energy_eV": {"reaction": "Al(solid) + 2 CH4(g) + 2 HCl(g) → Al(C2H5)Cl2* + 2.5 H2(g)", "rev-vdW-DF2": -3.16, "r²SCAN+rVV10": -3.18, "optB88-vdW": -3.51, "RPBE": -2.08, "range": "1.43 eV, 48% of their mean size (0.35 eV without RPBE)", "signs": "agree"}, "desorption": {"about": "Whole, by detailed balance with an ideal gas, assuming that every collision sticks with no barrier, on 15 sites a nm². It may react sooner. The adsorbate's atoms vibrate harmonically on a rigid slab, with imaginary modes and those under 50 cm⁻¹ raised to that, which understates the entropy of what is loosely bound.", "°C": [200, 300, 400], "rev-vdW-DF2_zero_point_change_on_adsorbing_eV": 0.01, "free_energy_of_adsorption_at_10_Pa_eV": {"rev-vdW-DF2": [-1.05, -0.78, -0.51], "r²SCAN+rVV10": [-1.16, -0.89, -0.62], "optB88-vdW": [-1.15, -0.88, -0.61], "RPBE": [-0.23, 0.04, 0.31]}, "log10_rate_constant_per_s": {"rev-vdW-DF2": [-7.4, -3.1, -0.1], "r²SCAN+rVV10": [-8.5, -4.0, -0.9], "optB88-vdW": [-8.4, -3.9, -0.8], "RPBE": [1.4, 4.2, 6.1], "range": [9.9, 8.2, 7.0], "range_without_RPBE": [1.1, 0.9, 0.8]}}, "in_rev-vdW-DF2": {"bonded": "Al to 1 Al; Cl to 1 Al (×2)", "bonds_to_the_slab_Å": {"Al1–Al(s)": [2.53], "Cl9–Al(s)": [2.39], "Cl10–Al(s)": [2.38]}, "own_bonds_Å": {"Al1–C2": 1.97, "C2–C5": 1.54, "Al1–Cl9": 2.35, "Al1–Cl10": 2.37}, "bader_charge_e": -1.24, "bader_charges_e": {"Al1": 1.23, "C2": -0.66, "C5": 0.03, "Cl9": -0.89, "Cl10": -0.88}, "work_function_eV": {"clean": 3.87, "with_it": 4.14}, "largest_move_of_a_slab_atom_Å": 0.29, "wavenumbers_cm-1": "41 55 62 71 85 102 117 174 184 205 217 248 291 320 596 614 899 930 977 1167 1211 1363 1395 1444 1456 2914 2922 2954 2971 2982", "poses_and_their_eV_above_it_on_the_structures_mesh": [["Al to 1 Al; Cl to 1 Al (×2)", 0.0], ["Al to 1 Al; Cl to 1 Al (×2)", 0.02], ["Al to 4 Al; Cl to 1 Al (×2)", 0.51]], "structure_Å": "Al1 0.00 0.00 2.54; C2 0.42 0.83 4.28; H3 -0.05 0.24 5.09; H4 1.51 0.75 4.44; C5 -0.03 2.30 4.34; H6 0.44 2.90 3.55; H7 -1.12 2.39 4.21; H8 0.22 2.77 5.30; Cl9 0.83 -2.20 2.54; Cl10 -2.35 -0.29 2.53; Al(s) 0.31 0.53 0.08; Al(s) 0.82 -2.45 0.16; Al(s) -2.56 -0.43 0.16"}, "run_times": ["a search for a fragment's poses with the learned potential PET-MAD (100 atoms): 1,238 s on 16 vCPUs (Intel Xeon).", "relaxations with a learned potential, and not DFT (100 atoms): 21 s on one shared H100.", "rev-vdW-DF2 relaxation of a slab, 6 runs (90 to 100 atoms): 31 to 893 s each on 16 vCPUs (AMD EPYC, Intel Xeon).", "rev-vdW-DF2 single point on a slab, with a search for lower electronic states, 3 runs (90 to 100 atoms): 22 to 587 s each on 16 vCPUs (AMD EPYC, Intel Xeon).", "r²SCAN+rVV10 single point on a slab, with a search for lower electronic states, 2 runs (90 to 100 atoms): 209 to 225 s each on 16 vCPUs (AMD EPYC, Intel Xeon).", "optB88-vdW single point on a slab, with a search for lower electronic states, 2 runs (90 to 100 atoms): 60 to 123 s each on 16 vCPUs (Intel Xeon).", "RPBE single point on a slab, with a search for lower electronic states, 2 runs (90 to 100 atoms): 68 to 205 s each on 16 vCPUs (Intel Xeon).", "rev-vdW-DF2 force constants of an adsorbate by finite differences in the DFT code, 2 runs (100 atoms): 407 to 1,591 s each on 16 vCPUs (AMD EPYC, Intel Xeon)."]}